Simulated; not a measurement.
{"formula": "Rb2LaGdO4", "space_group": "P-3m1", "property": "band gap", "method": {"name": "HSE06, without phonons or spin–orbit coupling", "program": "dft", "known_error": "In our tests on crystals other than halides to which it gave 4 to 6 eV, HSE06 missed 14 measured band gaps by 0.4 eV on average, nearly always too narrow, and 28 edges of absorption by as much, either way."}, "notes": ["Whether the gap is direct is judged in the zone of the magnetic cell, which is twice as large as the crystal's primitive cell and folds its bands.", "HSE06 with spin–orbit coupling isn't set up here for magnets.", "The remaining notes are on the crystal's structure and ground state.", "r²SCAN can choose the wrong magnetic order, or give one to a crystal that really has none."], "structure": {"cell": {"a": 3.635, "c": 13.086}, "sites": [["Rb", "2d", "1/3", "2/3", 0.2542], ["La", "1a", 0, 0, 0], ["Gd", "1b", 0, 0, 0.5], ["O", "2d", "1/3", "2/3", 0.5862], ["O", "2d", "1/3", "2/3", 0.9052]], "relaxed_in": "r²SCAN", "starting_structure": "a calculated one from the Open Quantum Materials Database"}, "values": {"band_gap_eV": 5.0, "gap_type": "indirect", "least_direct_gap_eV": 5.04, "band_gap_with_spin_orbit_eV": null}, "ground_state": {"method": "r²SCAN", "program": "dft", "energy_above_hull_meV_per_atom": 18, "band_gap_eV": 3.95, "magnetic_order": "antiferromagnetic"}, "run_times": {"this_property": ["HSE06 single point with band energies (16 atoms, 18 k-points, bands at 8 k-points, spin-polarised): 53 s on 16 vCPUs (Intel Xeon)."]}}